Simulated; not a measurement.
{"formula": "La2Y2CSb2", "space_group": "I4/mmm", "property": "magnetic ground state among collinear orders", "method": {"name": "r²SCAN+rVV10", "program": "dft", "known_error": "On metals with no moment on V to Ni or in an f shell in our tests, it told rightly whether a magnet has a net moment or is an antiferromagnet in 4 of 7, gave moments to 7 of 18 that have no magnetic order, and made weak magnets' moments several times too large. Its competing phases and elements may have used one too. Put on one zero, their energies agreed within 0.13 meV per atom in nine of ten, but about one magnetic run in fifty ended in another state."}, "notes": ["The moments are spins alone, and a site's is that within a sphere whose radius is about 0.4 of its atom's shortest bond.", "The values with spin–orbit coupling rest on a further run, with no atom moved and the spins started along c. All the others leave it out.", "The polarisation is averaged over about 0.1 eV."], "caution": "Some of these results are doubtful; see the notes after them.", "structure": {"cell": {"a": 4.819, "c": 16.535}, "sites": [["La", "4e", 0, 0, 0.1634], ["Y", "4c", 0, 0.5, 0], ["C", "2a", 0, 0, 0], ["Sb", "4e", 0, 0, 0.3661]], "relaxed_in": "r²SCAN+rVV10", "starting_structure": "a calculated one from the Alexandria database"}, "values": {"magnetic_order": "ferromagnetic", "kind_of_order_is_decided_in_this_method": false, "net_moment_μB_per_formula_unit": 0.78, "magnetisation_T": 0.047, "site_moments_μB": {"La": 0.07, "Y": 0.04}, "spin_polarisation_at_fermi_level_percent": 9, "with_spin_orbit": {"net_spin_moment_μB_per_formula_unit": 1.05}, "without_it_on_the_same_k_points": {"net_spin_moment_μB_per_formula_unit": 1.04}, "list_of_orders": [{"order": "parallel spins", "energy_meV_per_magnetic_atom": 0}, {"order": "no moments", "energy_meV_per_magnetic_atom": 1.6}]}, "ground_state": {"method": "r²SCAN+rVV10", "program": "dft", "energy_above_hull_meV_per_atom": 0}, "notes_on_the_results": {"notes": ["By their coarse meshes of k-points, the list's energies can be several meV off.", "The magnetic order is undecided, since the lowest states are too close to rank with confidence. One of them has no moments, and the values are for another. DFT often gives a metal weak moments that the real one lacks, so this one's may not be real.", "This is the lowest state found from seven collinear starts. The list's distances and energies, per La or Y atom, are from rougher runs with fewer k-points, on the structure relaxed from parallel spins. With the full k-points, and relaxed only where that promised a gain, the best other state lies 0.3 meV per La or Y atom higher. Most of the moment lies outside the spheres of the atoms that count as magnetic, so these energies aren't couplings between those atoms' spins."]}}